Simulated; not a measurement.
{"material": "Hf₂Si on GaN(000-1)", "family": "contacts to nitride semiconductors", "design": {"semiconductor": "GaN", "face": "(000-1)", "contact": "Hf2Si"}, "name": "Hf₂Si on GaN(000-1)", "semiconductor": "GaN", "semiconductor_face": "(000-1)", "contact": "Hf2Si", "contact_structure": "CuAl₂ type", "contact_space_group": "I4/mcm", "spin": "none, so any magnetic order is left out", "terminating_element": null, "segregated_element": null, "method": "Periodic cells of alternating semiconductor and contact, each with two interfaces and its own orientation of the contact, which takes the strain. The learned potential PET-MAD chose each cell's endings and arrangement. Our DFT code then relaxed all but the semiconductor's middle in r²SCAN (PAW, 480 eV). A barrier joins r²SCAN's Fermi level to the bulk's HSE06 band edges through the electrostatic potential in that middle, with spin–orbit coupling in the valence edge. It is the named face's, and the interface energy is the mean of that face's and the opposite one's. The interface energy is against the bulk semiconductor and the strained contact, whose strain energy is the learned potential's, at the chemical potentials given, which are in the middle of any range that is left free, and against the pure element for any added atoms. That with no reservoir has each cell at the potentials that favour it least, of those that the two crystals allow. A relaxation has settled once its forces are under 0.12 eV/Å and the next step promises under 0.03 eV, or once they are under 0.35 eV/Å and two steps have gained under 0.03 eV.", "check_against_measurements": {"summary": "This method failed its comparison with measurements on such contacts. Against published electron barriers of 13 contacts on GaN and AlN, it was 1.16 eV off (root mean square), though studies of n-type and p-type layers differ by more than that among themselves. Within one study, the difference between two contacts was 1.00 eV off, which is worse than the 0.42 eV of predicting none. AlGaN₂, BN, most compounds and interface energies are unchecked. That comparison came before the search was made to favour stoichiometric faces, and a rerun of most of its cases was still worse than predicting none. The calculated gaps of GaN and AlN are 3.15 and 5.61 eV, against a measured 3.43 (Liu et al., MRS Proceedings) and 6.02 (Physical Review B 82, 075208, 2010). So these values are this method's, and aren't known to be a real contact's.", "properties": {}}, "notes": ["on this polar face the barrier is rough, as the potential's slope in the semiconductor's middle is followed in a straight line to the face", "every interface is clean and at 0 K; the search lets the outer 3 to 4 Å of each crystal mix, which for a reactive metal can take up most or all of the contact, as that may be only 11 Å thick", "the search is short and can miss the lowest arrangement, and the barriers have no image lowering or band bending", "the k-mesh is shifted to leave out the zone's centre, so states at a band's very edge aren't sampled; a negative barrier means that the Fermi level lies in the band, and its size is rough", "VASP supplied the band edges' small steps from the k-mesh to the true extrema, and the spin–orbit shift", "in choosing the cells, any more or less N than a stoichiometric face has was priced at whichever end of the semiconductor's range of chemical potentials favours it least", "the search could add or remove outer atoms, so the element that meets the contact needn't be the one that usually ends this face"], "caution": "Some of these results are doubtful; see the notes after them.", "electron_barrier_eV": 0.84, "hole_barrier_eV": 2.31, "hse06_band_gap_eV": 3.15, "interface_energy_J_per_m2": -2.17, "interface_energy_with_no_reservoir_J_per_m2": -0.67, "values_are": "means over the cells", "cells_without_a_result": 0, "barrier_standard_error_eV": 0.27, "barrier_standard_error_is": "from the 0.27 eV by which such a contact's cells usually scatter", "chemical_potentials_against_the_elements_eV": {"Ga": -0.65, "N": -0.65, "Hf": -0.59, "Si": -1.18}, "cells": [{"contact_face": "(110)", "contact_strains_percent": [6.8, 3.1], "area_angstrom2": 26.4, "formula": "Ga24Hf17N27Si6", "electron_barrier_eV": 0.84, "hole_barrier_eV": 2.31, "interface_energy_J_per_m2": -2.17, "rough_electron_barrier_at_the_opposite_face_eV": 1.44, "depth_of_the_deepest_atom_whose_bonding_differs_from_the_bulks_angstrom": 5.2, "k_mesh": [6, 6, 1], "largest_force_eV_per_angstrom": 0.02, "relaxation_settled": true, "thickest_mixed_layer_angstrom": 1.4, "contact_atoms": 23, "contact_atoms_over_3.6_angstrom_from_the_semiconductors": 10, "structure_from_the_learned_potential": {"lattice_angstrom": [[4.783, 2.761, 0.0], [-4.783, 2.761, 0.0], [-0.953, -1.357, 40.332]], "species": ["Hf", "Si", "Si", "Hf", "Hf", "Hf", "N", "N", "N", "Hf", "Hf", "N", "N", "N", "Ga", "Ga", "Ga", "Ga", "Ga", "Ga", "N", "N", "N", "Ga", "Ga", "Ga", "N", "N", "N", "Ga", "Ga", "Ga", "N", "N", "N", "Ga", "Ga", "Ga", "N", "N", "N", "Ga", "Ga", "Ga", "N", "N", "N", "Ga", "Ga", "Ga", "N", "N", "N", "Ga", "Ga", "Ga", "Hf", "N", "N", "N", "Hf", "Hf", "Hf", "Si", "Si", "Hf", "Hf", "Hf", "Hf", "Si", "Si", "Hf", "Hf", "Hf"], "cartesian_positions_angstrom": [[0.877, 3.27, -15.637], [-3.849, 3.273, -14.987], [-1.46, 1.796, -14.948], [-1.459, 4.602, -13.533], [-3.113, 1.93, -12.804], [0.187, 1.848, -12.793], [-0.112, 5.456, -11.777], [-1.45, 2.704, -11.707], [1.614, 2.913, -11.669], [-0.047, 3.704, -10.394], [3.188, 3.649, -10.388], [1.595, 4.476, -9.066], [-0.118, 1.918, -9.064], [-1.479, 4.678, -9.064], [-4.68, 2.827, -8.046], [-1.694, 2.808, -8.046], [1.576, 2.667, -8.047], [-1.604, 2.767, -5.535], [0.013, 0.005, -5.533], [1.596, 2.747, -5.536], [-3.188, 3.681, -4.857], [3.189, 3.68, -4.888], [0.0, 3.681, -4.888], [-3.188, 3.682, -2.917], [3.188, 3.682, -2.917], [0.0, 3.682, -2.917], [-1.594, 2.761, -2.277], [0.0, 0.0, -2.277], [1.594, 2.761, -2.277], [-1.594, 2.761, -0.32], [0.0, 0.0, -0.32], [1.594, 2.761, -0.32], [-3.188, 3.682, 0.32], [3.188, 3.682, 0.32], [0.0, 3.682, 0.32], [-3.188, 3.682, 2.277], [3.188, 3.682, 2.277], [0.0, 3.682, 2.277], [-1.594, 2.761, 2.917], [0.0, 0.0, 2.917], [1.594, 2.761, 2.917], [-1.594, 2.764, 4.864], [0.001, 0.002, 4.864], [1.596, 2.764, 4.864], [-3.189, 3.684, 5.508], [3.19, 3.685, 5.509], [0.0, 3.683, 5.508], [-0.001, 3.682, 7.455], [1.591, 0.924, 7.455], [-1.591, 0.926, 7.456], [1.599, 2.767, 8.093], [-1.601, 2.768, 8.098], [-0.0, 5.518, 8.096], [1.64, 2.792, 10.055], [0.006, 5.47, 10.06], [-1.633, 2.793, 10.062], [0.013, 1.841, 12.256], [1.452, 1.012, 13.444], [0.029, 3.483, 13.481], [-1.4, 1.006, 13.484], [-3.16, 1.857, 14.161], [-1.586, 4.58, 14.161], [-0.03, 1.864, 15.274], [-0.017, 4.683, 16.447], [2.318, 3.209, 16.449], [-2.345, 3.202, 17.14], [-0.794, 0.572, 18.657], [0.703, 3.17, 18.656], [-2.43, 3.252, 20.113], [-0.035, 4.631, 20.902], [2.352, 3.252, 20.898], [-0.037, 1.869, 21.712], [-3.174, 1.931, 23.147], [-1.681, 4.548, 23.137]]}, "structure_relaxed_in_r2scan": {"lattice_angstrom": [[4.783, 2.761, 0.0], [-4.783, 2.761, 0.0], [-0.958, -1.351, 40.237]], "species": ["Hf", "Si", "Si", "Hf", "Hf", "Hf", "N", "N", "N", "Hf", "Hf", "N", "N", "N", "Ga", "Ga", "Ga", "Ga", "Ga", "Ga", "N", "N", "N", "Ga", "Ga", "Ga", "N", "N", "N", "Ga", "Ga", "Ga", "N", "N", "N", "Ga", "Ga", "Ga", "N", "N", "N", "Ga", "Ga", "Ga", "N", "N", "N", "Ga", "Ga", "Ga", "N", "N", "N", "Ga", "Ga", "Ga", "Hf", "N", "N", "N", "Hf", "Hf", "Hf", "Si", "Si", "Hf", "Hf", "Hf", "Hf", "Si", "Si", "Hf", "Hf", "Hf"], "cartesian_positions_angstrom": [[0.871, 3.276, -15.629], [-3.845, 3.294, -14.981], [-1.471, 1.779, -14.933], [-1.501, 4.623, -13.426], [-3.115, 1.927, -12.815], [0.171, 1.849, -12.802], [-0.098, 5.464, -11.74], [-1.455, 2.706, -11.677], [1.634, 2.902, -11.662], [-0.042, 3.707, -10.398], [3.196, 3.648, -10.381], [1.596, 4.47, -9.016], [-0.114, 1.909, -9.013], [-1.475, 4.671, -9.03], [-4.688, 2.812, -8.021], [-1.678, 2.793, -8.023], [1.576, 2.675, -8.026], [-1.605, 2.769, -5.535], [0.01, 0.006, -5.534], [1.595, 2.748, -5.537], [-3.188, 3.682, -4.849], [3.188, 3.682, -4.876], [0.0, 3.682, -4.876], [-3.188, 3.682, -2.917], [3.188, 3.682, -2.917], [0.0, 3.682, -2.917], [-1.594, 2.761, -2.277], [0.0, 0.0, -2.277], [1.594, 2.761, -2.277], [-1.594, 2.761, -0.32], [0.0, 0.0, -0.32], [1.594, 2.761, -0.32], [-3.188, 3.682, 0.32], [3.188, 3.682, 0.32], [0.0, 3.682, 0.32], [-3.188, 3.682, 2.277], [3.188, 3.682, 2.277], [0.0, 3.682, 2.277], [-1.594, 2.761, 2.917], [0.0, 0.0, 2.917], [1.594, 2.761, 2.917], [-1.593, 2.759, 4.867], [0.001, -0.005, 4.867], [1.595, 2.759, 4.868], [-3.189, 3.679, 5.505], [3.191, 3.679, 5.505], [0.001, 3.677, 5.509], [0.002, 3.667, 7.463], [1.594, 0.912, 7.457], [-1.59, 0.913, 7.457], [1.603, 2.755, 8.094], [-1.599, 2.755, 8.095], [0.002, 5.506, 8.095], [1.674, 2.779, 10.062], [0.001, 5.484, 10.06], [-1.666, 2.779, 10.063], [0.009, 1.875, 12.234], [1.4, 1.063, 13.51], [0.014, 3.51, 13.46], [-1.408, 1.042, 13.458], [-3.17, 1.875, 14.106], [-1.59, 4.617, 14.105], [-0.015, 1.876, 15.256], [-0.024, 4.704, 16.405], [2.323, 3.234, 16.404], [-2.364, 3.233, 17.142], [-0.79, 0.587, 18.618], [0.702, 3.188, 18.607], [-2.447, 3.27, 20.058], [-0.046, 4.645, 20.848], [2.344, 3.266, 20.841], [-0.045, 1.888, 21.657], [-3.189, 1.946, 23.065], [-1.704, 4.563, 23.055]]}}], "notes_on_the_results": {"notes": ["in cell 1 the two interfaces together hold much more N than the semiconductor's formula gives, as the search could add and remove atoms; a real contact with less N to draw on could have another barrier", "a negative interface energy may mean that the two crystals gain by reacting, or may come from where a free chemical potential was put in its range. The barrier is that of the arrangements found, and another search could give a different one", "the search could add or remove atoms at the chemical potentials given, as if from a reservoir, and the interface energy includes what that gained; had the two crystals been their only source, with pure elements left over, the same cells would give −0.67 J/m², or less if those elements reacted in turn"]}, "run_times": ["structure search with the learned potential PET-MAD, 3 runs (74 to 137 atoms): 376 to 751 s each on 16 vCPUs (AMD EPYC, Intel Xeon).", "r²SCAN relaxation in our DFT code (74 atoms): 158 s on 16 vCPUs (AMD EPYC).", "r²SCAN single point in our DFT code (74 atoms): 345 s on 16 vCPUs (Intel Xeon)."]}